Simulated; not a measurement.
{"material": "amorphous Ge₄₁Se₅₉", "family": "selector and phase-change alloys", "design": {"base": "Ge", "second": "Se", "second_percent": 59, "third": null, "third_percent": 0, "fourth": null, "fourth_percent": 0}, "nominal_atomic_percent": {"Ge": 41.0, "Se": 59.0}, "method": "One cell of this glass, which learned potentials quenched from the melt and DFT then relaxed. One cell's values scatter about the glass's. The melts were cooled under a load, which was chosen to bring six trial glasses near their measured densities. So fast a quench leaves more disorder than a real glass has, and the composition may really crystallise or unmix. VASP then calculated the cells in r²SCAN+rVV10 at one k-point, without spin. A cell counts as relaxed if no force is over 0.15 eV/Å. A learned potential proposes how the ions follow a strain or a field, and directions in which it slides are pinned. That can leave one cell's modulus a fifth too high. The moduli are Voigt's averages, an upper bound. Neighbours are counted within 0.4 Å of the sum of their covalent radii but not across four-membered rings, and their means are over the atoms. The mean bond length averages each kind of bond's median. The formation energy is from the elements' crystals and molecules, whose runs had their own cutoff and k-meshes, with no correction. The electrons' responses are plain r²SCAN's. The spectrum is of independent electrons on a finer mesh, with the empty bands raised by HSE06's shift. Tauc's line is fitted where α is 100,000 to 400,000 per cm. The index is at 1550 nm, from that spectrum alone. The index leaves out the defects' absorption, below the Tauc gap or under 0.25 eV in r²SCAN. A nearly gapless cell's index can be a fifth from the others'.", "check_against_measurements": {"summary": "Against measurements on chalcogenide films and glasses, this method's mean error, and its root-mean-square error in a change, were: density 3% low and 4% (32 cases, and 1 with no value); Young's modulus 14% low and 20% (32 cases); index 7% high and 11% (18 cases); dielectric constant κ 4% high and 24% (8 cases, and 2 with no value); Tauc gap 22% low and 29% (27 cases). Over amorphous materials of all sorts, they were 1% high and 2% for 50 bond lengths, and 1% high and 13% for 53 coordination numbers. Between like materials the Tauc gap did no better than predicting no change. There were too few cases to judge dielectric constant κ. No formation energy or thermal conductivity was compared.", "properties": {"density": {"bar": "met", "least_change_taken_as_resolved": "10%"}, "Young's modulus": {"bar": "missed, with an error in a change of 20%, against a bar of 13% and 44% for predicting no change", "least_change_taken_as_resolved": "22%"}, "refractive index": {"bar": "missed, with an error in a change of 11%, against a bar of 3.5% and 22% for predicting no change", "least_change_taken_as_resolved": "13%"}, "mean bond length": {"bar": "missed, with an error in a change of 2.7% among films, against a bar of 2% and 22% for predicting no change", "least_change_taken_as_resolved": "4%"}, "mean coordination number": {"bar": "missed, with an error in a change of 13% (15% among films), against a bar of 10% and 69% for predicting no change", "least_change_taken_as_resolved": "17%"}}, "failed": {"Tauc gap, between like materials": "an error in a change of 29%, against a bar of 9% and 24% for predicting no change"}}, "atoms_in_the_cell": {"Ge": 41, "Se": 59}, "density_g_per_cm3": 4.54, "youngs_modulus_gpa": 23.524, "mean_coordination": 2.8, "mean_bond_length_angstrom": 2.422, "formation_energy_ev_per_atom": -0.17, "static_dielectric_constant": 14.543, "refractive_index": 2.912, "tauc_gap_ev": 1.149, "bulk_modulus_gpa": 17.016, "shear_modulus_gpa": 9.264, "electronic_dielectric_constant": 8.086, "hse06_gap_between_levels_at_gamma_ev": 1.258, "failures": [], "structure_from_the_learned_potential": {"cubic_cell_side_angstrom": 14.001, "positions_angstrom": {"Ge": [[0.699, 10.16, 5.551], [4.335, 12.836, 5.645], [2.872, 11.005, 4.507], [4.57, 4.542, 3.58], [12.949, 8.862, 9.077], [12.741, 9.864, 2.622], [6.649, 11.328, 9.151], [4.171, 1.766, 9.567], [13.535, 12.663, 0.33], [12.53, 6.785, 4.649], [7.081, 11.34, 12.704], [2.806, 7.308, 12.097], [1.842, 9.984, 0.408], [8.351, 3.9, 0.326], [10.968, 13.424, 4.63], [7.822, 7.271, 2.658], [11.78, 4.432, 10.532], [9.64, 2.059, 7.987], [2.428, 0.262, 10.661], [7.205, 13.902, 9.458], [11.667, 9.573, 12.659], [9.644, 10.488, 10.469], [0.299, 5.017, 0.608], [1.719, 12.166, 8.654], [4.085, 2.405, 5.999], [5.229, 10.754, 1.499], [11.329, 5.334, 6.608], [8.603, 11.827, 2.179], [13.191, 7.739, 13.203], [5.612, 8.908, 6.11], [1.179, 0.046, 4.533], [12.425, 11.023, 6.007], [6.026, 0.159, 1.634], [13.544, 2.594, 8.614], [4.406, 5.288, 10.54], [5.831, 5.903, 0.036], [7.327, 3.333, 10.899], [1.413, 3.913, 3.97], [13.952, 1.714, 12.795], [9.717, 1.131, 2.414], [8.082, 6.923, 6.032]], "Se": [[6.08, 3.178, 4.739], [10.562, 3.094, 6.011], [10.74, 11.088, 4.311], [8.475, 6.261, 0.327], [3.448, 12.123, 10.277], [11.308, 2.015, 9.706], [5.282, 12.668, 13.649], [0.599, 7.539, 11.323], [6.702, 5.622, 11.042], [5.386, 0.673, 7.839], [3.572, 0.689, 4.062], [13.053, 5.187, 8.313], [6.313, 12.199, 3.246], [0.393, 8.243, 1.239], [12.082, 10.879, 10.592], [7.828, 9.213, 5.284], [3.814, 7.501, 9.952], [8.658, 10.242, 8.361], [8.838, 0.496, 4.554], [3.219, 5.008, 12.609], [6.127, 9.937, 11.107], [0.805, 11.189, 12.713], [0.24, 13.632, 9.824], [12.313, 0.036, 12.626], [2.265, 13.62, 6.868], [2.906, 3.523, 2.145], [11.463, 9.267, 7.206], [1.158, 9.913, 8.034], [0.653, 7.804, 5.161], [0.388, 2.266, 5.288], [12.382, 13.378, 6.557], [9.047, 13.767, 7.795], [8.692, 5.573, 4.231], [11.198, 7.965, 3.079], [2.196, 0.875, 12.931], [5.347, 6.543, 2.561], [12.082, 5.756, 13.67], [9.641, 6.558, 7.798], [4.85, 10.469, 7.724], [9.983, 3.413, 1.963], [5.871, 6.678, 6.914], [8.99, 12.421, 11.732], [3.618, 3.933, 8.749], [13.638, 2.66, 0.9], [4.011, 8.913, 4.335], [9.184, 2.904, 12.3], [8.465, 13.994, 0.713], [11.951, 0.392, 2.724], [9.655, 8.568, 11.856], [2.954, 5.152, 5.289], [6.09, 3.431, 0.591], [5.424, 2.042, 11.58], [7.728, 10.049, 0.593], [2.412, 11.565, 2.136], [13.412, 4.995, 3.134], [3.779, 8.764, 13.727], [11.47, 10.986, 0.6], [0.097, 3.436, 11.04], [7.829, 3.457, 8.593]]}}, "structure_relaxed_by_dft": {"cubic_cell_side_angstrom": 14.083, "positions_angstrom": {"Ge": [[0.794, 10.365, 5.483], [4.425, 13.097, 5.78], [3.001, 11.259, 4.537], [4.569, 4.629, 3.683], [13.027, 8.895, 9.038], [12.73, 10.111, 2.472], [6.731, 11.235, 9.237], [4.225, 1.74, 9.647], [13.653, 12.774, 0.332], [12.484, 7.227, 4.68], [7.111, 11.261, 12.78], [2.794, 7.356, 12.16], [1.882, 10.076, 0.367], [8.341, 3.904, 0.385], [10.97, 13.502, 4.668], [7.924, 7.301, 2.703], [11.766, 4.32, 10.646], [9.67, 1.812, 8.218], [2.484, 0.239, 10.75], [7.203, 13.764, 9.667], [11.818, 9.713, 12.676], [9.704, 10.465, 10.498], [0.371, 5.127, 0.67], [1.768, 12.221, 8.708], [4.104, 2.532, 6.137], [5.146, 10.772, 1.506], [11.332, 5.097, 6.498], [8.537, 11.883, 2.25], [13.323, 7.88, 13.271], [5.728, 9.008, 6.087], [1.208, 0.157, 4.518], [12.566, 11.128, 5.947], [5.983, 0.133, 1.48], [13.53, 2.533, 8.694], [4.444, 5.244, 10.715], [5.854, 5.962, 0.077], [7.373, 3.24, 11.051], [1.362, 4.032, 3.961], [0.003, 1.786, 12.9], [9.656, 1.089, 2.438], [8.214, 6.962, 6.107]], "Se": [[6.101, 3.32, 4.893], [10.511, 2.728, 6.257], [10.807, 11.171, 4.292], [8.538, 6.264, 0.372], [3.527, 12.172, 10.315], [11.358, 1.82, 9.919], [5.306, 12.641, 13.619], [0.62, 7.665, 11.352], [6.753, 5.539, 11.239], [5.506, 0.764, 7.892], [3.606, 0.848, 4.186], [12.967, 5.035, 8.472], [6.206, 12.309, 3.188], [0.406, 8.39, 1.219], [12.113, 10.976, 10.563], [7.956, 9.279, 5.317], [3.895, 7.461, 10.051], [8.726, 10.13, 8.393], [8.755, 0.316, 4.525], [3.182, 5.055, 12.756], [6.191, 9.826, 11.177], [0.869, 11.312, 12.764], [0.31, 13.623, 9.962], [12.46, 0.088, 12.741], [2.249, 13.722, 6.929], [2.953, 3.577, 2.213], [11.643, 9.248, 7.073], [1.165, 10.0, 8.004], [0.723, 8.196, 4.638], [0.271, 2.337, 5.203], [12.407, 13.474, 6.58], [9.054, 13.608, 8.045], [8.817, 5.629, 4.268], [11.226, 8.237, 2.785], [2.257, 0.928, 13.015], [5.392, 6.598, 2.626], [12.22, 5.9, 13.761], [9.691, 6.462, 7.85], [4.961, 10.587, 7.696], [9.929, 3.374, 2.051], [5.921, 6.774, 6.86], [8.921, 12.433, 11.714], [3.674, 3.945, 8.877], [13.741, 2.754, 0.912], [4.149, 9.14, 4.294], [9.19, 2.801, 12.513], [8.475, 14.001, 0.695], [11.905, 0.406, 2.726], [9.814, 8.599, 11.951], [2.922, 5.211, 5.362], [6.062, 3.492, 0.645], [5.417, 1.998, 11.71], [7.806, 10.06, 0.605], [2.578, 11.675, 2.088], [13.56, 5.224, 3.112], [3.798, 8.803, 13.804], [11.519, 11.249, 0.407], [0.077, 3.43, 11.122], [7.99, 3.394, 8.799]]}}, "run_times": ["melt and quench on a learned NEP in LAMMPS, and an anneal on PET-MAD-S 1.6, 6 runs (100 atoms): 1,104 to 1,152 s each on 4 vCPUs (AMD EPYC).", "r²SCAN+rVV10 relaxation in VASP, 6 runs (100 atoms): 402 to 2,076 s each on 16 vCPUs (AMD EPYC, Intel Xeon).", "r²SCAN response to a field in VASP, 4 runs (100 atoms): 1,313 to 1,705 s each on 16 vCPUs (AMD EPYC).", "r²SCAN+rVV10 force constants in VASP, 4 runs (100 atoms): 468 to 787 s each on 16 vCPUs (AMD EPYC).", "r²SCAN+rVV10 elastic constants in VASP, 6 runs (100 atoms): 638 to 1,880 s each on 16 vCPUs (AMD EPYC, Intel Xeon).", "HSE06 levels in VASP, 4 runs (100 atoms): 142 to 211 s each on 16 vCPUs (AMD EPYC).", "r²SCAN optical spectrum in VASP, 4 runs (100 atoms): 346 to 645 s each on 16 vCPUs (AMD EPYC, Intel Xeon)."]}